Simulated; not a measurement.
{"formula": "BaNi2Cu3", "space_group": "Cmcm", "property": "relaxed structure and formation energy", "method": {"name": "r²SCAN", "program": "dft", "known_error": "On alloys and other crystals with few anions or none in our tests, it missed measured formation enthalpies by 0.05 eV per atom and volumes by 1.5% on average. Its competing phases and elements may have used any of our builds. Put on one zero, their energies agreed within 0.13 meV per atom in nine of ten, but about one magnetic run in fifty ended in another state."}, "notes": ["A learned potential took the relaxation's first steps, and DFT finished it. No distortion of lower symmetry was looked for, except any that an order of spins or orbitals brings, so the crystal may be unstable against one.", "The hull is built from a list of measured and predicted phases of these elements, in the same method. Most of those were relaxed by a learned potential and then loosely by DFT, which in a few left the potential's cell as it was.", "In our tests the cohesive energies of 22 transition metals missed by 0.4 eV per atom on average, and a compound carries its elements' errors in proportion.", "The states at the Fermi level are averaged over about 0.1 eV.", "A label such as Cu1 counts that element's sites, in the structure's order.", "The formation energy is relative to bcc Ba, ferromagnetic fcc Ni and fcc Cu.", "Our list of phases has no other structure of this formula, so none was compared."], "values": {"formation_energy_eV_per_atom": 0.015, "energy_above_hull_meV_per_atom": 34, "cohesive_energy_eV_per_atom": 3.82, "band_gap_eV": 0.0, "states_at_fermi_level_per_eV_per_atom": 0.72, "unenhanced_sommerfeld_coefficient_mJ_per_K2_per_mol_of_atoms": 1.69, "density_g_per_cm3": 7.48, "volume_Å3_per_atom": 16.47, "magnetic_order": "none", "dimensions_of_bonding": 3, "is_polar": false, "nearest_neighbours_Å": {"Ni–Cu": 2.42, "Ba–Cu": 3.08}, "neighbours": {"Ba": "11 Cu (9 at 3.08 to 3.26 and 2 at 3.85 Å), 8 Ni (4 at 3.54 and 4 at 3.55 Å) and 2 Ba at 3.65 Å", "Ni": "6 Cu (2 at 2.42 and 4 at 2.44 Å), 2 Ni at 2.45 Å and 4 Ba (2 at 3.54 and 2 at 3.55 Å)", "Cu1": "4 Ni at 2.44 Å, 4 Cu (2 at 2.59 and 2 at 2.69 Å) and 3 Ba (1 at 3.18 and 2 at 3.20 Å)", "Cu2": "4 Ni (2 at 2.42 and 2 at 2.44 Å), 3 Cu (1 at 2.59 and 2 at 2.62 Å) and 4 Ba (1 at 3.08, 2 at 3.26 and 1 at 3.85 Å)"}, "lowest_mixture_of_other_formulas": [{"formula": "BaCu3", "space_group": "R-3m", "share_of_atoms": 0.667, "formation_energy_eV_per_atom": -0.028, "structure_is_from": "Alexandria"}, {"formula": "Ni", "share_of_atoms": 0.333}], "energy_above_that_mixture_meV_per_atom": 34}, "structure": {"cell": {"a": 10.158, "b": 7.944, "c": 4.898}, "sites": [["Ba", "4c", 0, 0.17, 0.25], ["Ni", "8e", 0.2998, 0, 0], ["Cu", "4c", 0, 0.5706, 0.25], ["Cu", "8g", 0.2059, 0.7633, 0.25]], "relaxed_in": "r²SCAN", "before_relaxation": {"source": "a calculated one from the Alexandria database", "space_group": "Cmcm", "cell": {"a": 10.228, "b": 8.038, "c": 4.984}, "sites": [["Ba", "4c", 0, 0.1721, 0.25], ["Ni", "8e", 0.2984, 0, 0], ["Cu", "4c", 0, 0.5705, 0.25], ["Cu", "8g", 0.2041, 0.764, 0.25]]}}, "notes_on_the_results": {"notes": ["The relaxed crystal is itself among the listed phases, one from Alexandria.", "Weak moments appear on a coarse mesh of k-points, but not on the finest."]}, "run_times": {"relaxation_and_ground_state": ["The learned potential PET-OMat, first guess at the structure, which DFT may not use (12 atoms): 9 s on 4 vCPUs (AMD EPYC).", "r²SCAN single point, 8 runs (12 atoms): from 14 s (54 k-points, spin-polarised) to 2.0 min (480 k-points, spin-polarised) on 4 vCPUs, summing to 6.2 min.", "r²SCAN single point, 4 runs (spin-polarised): from 17 s (12 atoms, 180 k-points, light settings) to 62 s (24 atoms, 90 k-points, light settings) on 16 vCPUs (AMD EPYC), summing to 2.0 min.", "r²SCAN relaxation (12 atoms, 192 k-points, spin-polarised, 5 steps): 88 s on 4 vCPUs (Intel Xeon Platinum 8488C).", "r²SCAN relaxation (12 atoms, 192 k-points, spin-polarised, 5 steps): 31 s on 16 vCPUs (AMD EPYC).", "r²SCAN relaxation (12 atoms, 480 k-points, 4 steps): 4 s on one H100 GPU.", "r²SCAN single point with band energies (12 atoms, 240 k-points, bands at 202 k-points): 22 s on 16 vCPUs (AMD EPYC).", "Together these used 78 vCPU-minutes and 4 s of an H100."]}}